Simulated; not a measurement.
{"formula": "Sc2PtAs", "space_group": "Amm2", "property": "optical response and colour of a metal", "method": {"name": "r²SCAN", "program": "dft", "known_error": "In our tests on 21 metals, its reflectance near 633 nm missed the measured one by 4 percentage points in the median, but by 19 to 28 in copper, TiN and AuAl₂, and in an earlier test by 38 in VN."}, "notes": ["The spectrum is that of independent particles, without local fields or spin–orbit coupling. The free electrons' damping isn't calculated, but taken as 0.1 eV. The transitions between bands are smeared by 0.1 eV, and their lifetimes, which would smooth peaks and dips, are left out.", "A reflectance is a flat surface's at normal incidence, and the colour is that of its mirror reflection in daylight. They and ε are means over polarisations. The film is free-standing and has that mean ε, and the sunlight is AM1.5G. The sphere is far smaller than the wavelength, and a value for a range is a mean over photon energy. The dip is the lowest clear local minimum from 390 to 750 nm, and its place is only rough.", "The lowest plasmon is taken as the first energy at which ε₁ rises through zero with an ε₂ under 2, or under 5 if that zero is sharp. The strongest peak of energy loss can lie far higher. Over 8 eV ε₁ often grazes zero, so the plasmon can be many eV wide, and another zero could have counted. Its energy hasn't been tested against measurement."], "structure": {"cell": {"a": 3.999, "b": 3.735, "c": 10.171}, "sites": [["Sc", "2a", 0, 0, 0], ["Sc", "2b", 0.5, 0, 0.2827], ["Pt", "2a", 0, 0, 0.7365], ["As", "2b", 0.5, 0, 0.556]], "relaxed_in": "r²SCAN", "starting_structure": "a calculated one from the Alexandria database"}, "values": {"unscreened_plasma_energy_of_free_electrons_eV": 3.39, "least_unscreened_plasma_energy_over_polarisations_eV": 2.4, "polarisation_of_plasmon_and_onset": "along b", "lowest_plasmon_eV": 15.22, "interband_onset_eV": null, "reflectance_percent": {"450 nm": 54, "550 nm": 47, "633 nm": 44, "650 nm": 43}, "permittivity_at_633_nm": {"ε1": 14, "ε2": 16}, "dip_in_reflectance": {"wavelength_nm": 720, "reflectance_percent": 40}, "interband_ε2": {"0.5 eV": 14, "0.75 eV": 19, "1 eV": 12, "1.25 eV": 12, "1.5 eV": 16, "2 eV": 16, "3 eV": 14, "5 eV": 9.5}, "colour_CIELAB": {"L*": 74, "a*": 0, "b*": -5, "C*": 5}, "sunlight_absorbed_by_an_opaque_piece_percent": 52, "daylight_through_a_10_nm_film_percent": 23, "width_of_hyperbolic_range_eV": 0.32, "absorption_of_a_small_sphere_in_water_um2_per_um3": {"400 to 700 nm": 11, "700 to 1350 nm": 6.2}, "mean_interband_ε2_from_800_to_2500_nm": 15}, "ground_state": {"method": "r²SCAN", "program": "dft", "energy_above_hull_meV_per_atom": 95, "magnetic_order": "none"}, "notes_on_the_results": {"notes": ["The free electrons' plasma energy is 3.39 eV (2.7 along a, 4.6 along b and 2.4 along c). The plasmon is given for light polarised along b, where the crystal conducts best. That polarisation's ε₁ first rises through zero at 1.33 eV, but with an ε₂ of 8.5 that is too damped to count as a plasmon. The lowest zero that is sharp, or has little loss, is the plasmon at 15.22 eV.", "Up to 8 eV, the mean ε₂ of the transitions between bands has local peaks of 21 at 0.7 eV, 16 at 1.5 eV and 22 at 2.6 eV. For light polarised along b, the ε₂ of the transitions between bands is already over 1 at 0.3 eV, the lowest energy that is looked at, so no onset is given. A clear window, in which it stays under 1 just above the plasmon, is looked for only where the plasmon lies under 5 eV.", "At 633 nm, by axis, ε is 12 + 22i along a, 8.8 + 9.5i along b and 21 + 15i along c. Depending on the polarisation, it reflects 51% along a, 36% along b and 47% along c, a contrast of 15 points.", "Between 0.5 and 5 eV, a small sphere of it in water absorbs with its most prominent peak at 1.56 eV, where its cross-section for each volume is 7.7 μm² per μm³ and ε is 2.2 + 8.5i for the polarisation that absorbs most. By 5 eV that cross-section has risen further, to 55. The sphere's plasmon needs ε₁ near −3.5 and a small ε₂.", "From 0.76 eV to 1.08 eV the crystal is hyperbolic: ε₁ is negative for one polarisation and positive for another, and in both larger in size than ε₂. The loss matters least at 0.96 eV, where ε is 17 + 13i along a, −17 + 13i along b and 14 + 17i along c. Its lower end is set by the negative ε₁, and just beyond it ε is −31 + 31i along b. Its upper end is set by the negative ε₁, and just beyond it ε is −9.4 + 9.5i along b."]}, "run_times": {"this_property": ["r²SCAN single point with independent-particle optics (4 atoms, 864 k-points, 432-point k-mesh for the optics, 66 bands, k·p interpolation between the k-points): 86 s on 4 vCPUs (Intel Xeon)."]}}